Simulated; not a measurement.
{"formula": "Tl6PuO12", "space_group": "R-3", "property": "Bader charges", "method": {"name": "r²SCAN, with Bader's analysis of the density", "program": "our DFT code", "known_error": "In our tests on over 100 crystals, our DFT code's and VASP's mean charges of an element differed by 0.01 e in the median, and by about 0.3 e at most, in perchlorates, where our DFT code's match a calculation with all the electrons."}, "notes": ["A Bader charge is not an oxidation state: in a salt it's usually smaller, and in an alloy it also counts how the atoms share the space.", "Our own script averages the atoms' charges, and gives any maximum of the density on a bond between two like atoms of a non-metal or metalloid to those atoms.", "Electrons between the atoms, as in an electride, count as an atom's unless the density has a maximum there.", "The values leave out spin–orbit coupling.", "The remaining notes are on the crystal's structure and ground state.", "A partly filled 5f shell has several states in r²SCAN, and a calculation can end in one that is up to 0.1 eV per atom above the lowest, with another gap and another ranking of the magnetic orders.", "r²SCAN can give a metal moments that are too large, or that the real one lacks, and can choose the wrong order."], "caution": "The crystal's structure or ground state is in some doubt; see the notes after the results.", "values": {"mean_charges_e": {"Tl": 1.59, "Pu": 2.73, "O": -1.02}, "mean_basin_volumes_Å3": {"Tl": 16.6, "Pu": 13.2, "O": 13.3}}, "structure": {"cell": {"a": 9.925, "c": 9.604}, "sites": [["Tl", "18f", 0.035, 0.25, 0.6455], ["Pu", "3a", 0, 0, 0], ["O", "18f", 0.0174, 0.2221, 0.3965], ["O", "18f", 0.0234, 0.1785, 0.8821]], "relaxed_in": "r²SCAN", "starting_structure": "a calculated one from the Alexandria database"}, "ground_state": {"method": "r²SCAN", "program": "our DFT code", "energy_above_hull_meV_per_atom": 37, "magnetic_order": "ferromagnetic", "kind_of_order_is_decided_in_this_method": false}, "notes_on_the_results": {"notes": ["The remaining notes are on the crystal's structure and ground state.", "The ground state's moments on plutonium are the spins alone, without the orbital moments that spin–orbit coupling brings. The real moments on plutonium, and their order, may be quite different, or they may vanish.", "The magnetic order is undecided, since the lowest states are too close to rank with confidence.", "The ground state's Fermi level lies about 1.3 eV above a gap of about 0.5 eV, with 1 electron between them for every 19 atoms. r²SCAN puts the filled 5f levels of plutonium too high and the empty ones too low, which can close a gap, and then makes its magnetic order unreliable. Such salts are usually insulators, so the real crystal may well have a gap.", "Spin–orbit coupling takes the ground state's density of states at the Fermi level from 0.08 to 0.22 per eV per atom."]}, "run_times": {"this_property": ["Our DFT code, r²SCAN single point with Bader charges (19 atoms, 432 k-points, spin-polarised): 72 s on 16 vCPUs (Intel Xeon)."]}}